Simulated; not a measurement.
{"material": "amorphous SiO₂/largely crystalline HfO₂ with an oxide layer of 75% Sr and 25% Te", "family": "dipole layers between amorphous silica and largely crystalline hafnia", "design": {"dopant": "Te", "codopant": "Sr", "share": 75}, "added_cations_1e14_per_cm2": {"Sr": 5.44, "Te": 1.81}, "method": "Learned potentials made this structure. NEP89 quenched the two films, and PET-MAD relaxed them, and then, with every mass set to 25 u, melted the middle of the stack at 5000 K, held it at 3200 K for 4.5 ps, cooled it to 1400 K in 9 ps and then to 100 K, and relaxed it. r²SCAN at 500 eV (PAW, Γ point, dipole correction) then relaxed it for up to 12 steps, towards 0.12 eV/Å. Atoms tagged 0 stayed where the potentials put them, and those tagged 2 moved as one body. The undoped stacks' and crystalline oxides' values were calculated beforehand in the DFT code, with the same PAW files. A threshold shift is the vacuum step of a blank, which is the same stack with a layer of HfO₂, less this stack's.", "check_against_measurements": "This method missed its check: for six elements, differences between mean shifts were 0.32 V off, where 0.25 was allowed and predicting no change gives 0.44. That supports a large change's direction, and not its size. The other quantities are unchecked. Measured with Sr alone, in other stacks: the most negative of five caps of unknown dose (Kirsch et al., Applied Physics Letters, 2008), whose shifts were 0.25 to 0.6 V in size (Sivasubramani et al., VLSI Symposium 2007). No measured shift was compared for Te.", "limits": "There is no silicon channel, gate metal or fixed charge, and the layer was put at the interface by hand. The potentials have no explicit long-range electrostatics. PET-MAD's energies favour large dipoles more than r²SCAN's do, so it probably exaggerates differences between layers. The slab's free faces can set its gap. The melt's height is fixed by an assumed volume for each oxide, which the added thickness mostly repeats.", "note": "This is one small glass. Its step scatters from glass to glass by 0.6 to 1.2 V, depending on the layer, so only the mean of many is a prediction. A state's shares are as the DFT code divides it among the atoms, and another division would give other shares.", "zero_of_the_shifts": "The blank only adds HfO₂ to HfO₂, which should shift nothing, yet its vacuum step lies 0.26 ± 0.05 V from that of the stack with no layer, for an unknown cause. So the zero of these shifts is unsure by about that much, and those from the blank were mostly more negative than the measured ones.", "threshold_shift_of_all_cells_V": {"mean": -1.175, "standard_error": 0.09, "cells": 128, "mean_from_the_stack_with_no_layer": -0.911}, "r2SCAN": {"vacuum_step_hafnia_less_silica_eV": -1.257, "slab_gap_eV": 3.927, "highest_filled_state_shares": {"O": 0.95, "Si": 0.02, "Hf": 0.0, "Sr": 0.01, "Te": 0.02}, "lowest_empty_state_shares": {"O": 0.5, "Si": 0.01, "Hf": 0.13, "Sr": 0.03, "Te": 0.33}, "threshold_shift_V": 0.23, "largest_force_left_eV_per_angstrom": 0.071, "dopants": {"Sr": {"effective_coordination_number": 5.07, "oxygen_bond_angstrom": 2.518, "share_of_its_oxygens_on_Si": 0.59, "share_of_its_oxygens_on_Hf": 0.48}, "Te": {"effective_coordination_number": 2.95, "oxygen_bond_angstrom": 1.897, "share_of_its_oxygens_on_Si": 0.5, "share_of_its_oxygens_on_Hf": 0.33}}, "Si_O_Si_bridges": 41, "oxygens_on_one_Si": 15, "O_O_bonds": 0}, "structure_from_the_learned_potentials": {"cell_angstrom": [10.5, 10.5, 29.0], "elements": "O Si O Si O O O O O O Si O Si O O O O Si O Si O O O Si O O Si O O O O Si Si Si O O Si O Si O O O O O O O Si Si Si O Si O Si Si O Si O O O O Si O Si Si O O O O O O Si O O Hf O O O O O O O Hf O O Hf O O Hf Hf Hf Hf O O O O O Hf O O O O O Hf O Hf Hf Hf O Hf O Hf Hf O O O Hf O Hf Hf O O O O Hf O O O O O O Hf O O Hf O O Hf O O Hf Hf O O O O O O Sr O Sr O Sr O O Sr O Te Te Sr Sr O O", "tags": "100011000101101101011011100110011111000111001110001001111000010000000100112112122211122211122211212112212121122112112112212212222112221121122211111111111111111111", "positions_angstrom": [[1.156, 3.706, 9.647], [8.499, 0.38, 6.274], [6.005, 5.307, 7.866], [9.253, 5.872, 6.809], [7.016, 0.496, 14.939], [4.705, 3.931, 9.956], [2.183, 1.842, 8.055], [8.112, 10.235, 7.717], [0.698, 2.908, 6.134], [6.274, 8.971, 9.304], [9.8, 2.844, 6.982], [8.948, 9.192, 13.066], [1.035, 2.137, 9.191], [5.594, 0.103, 7.248], [0.795, 4.9, 12.108], [8.765, 1.741, 10.976], [1.512, 9.627, 7.723], [6.244, 7.767, 10.404], [10.091, 1.973, 8.318], [8.898, 6.762, 9.655], [2.314, 5.93, 10.291], [7.318, 10.379, 5.262], [7.239, 3.51, 9.354], [0.936, 5.034, 10.509], [6.561, 1.01, 9.612], [7.854, 5.862, 5.977], [1.434, 7.113, 5.96], [2.222, 8.175, 14.852], [2.751, 8.46, 9.693], [1.994, 0.681, 5.694], [9.397, 4.352, 7.348], [2.041, 7.048, 13.666], [8.549, 7.994, 12.119], [9.997, 5.283, 13.115], [3.409, 6.191, 13.913], [4.71, 7.176, 10.792], [5.011, 2.874, 6.059], [5.503, 6.865, 5.759], [4.252, 7.87, 5.767], [7.278, 6.557, 9.942], [0.625, 6.354, 14.032], [1.443, 1.248, 10.447], [9.069, 6.907, 8.073], [4.816, 9.271, 5.051], [9.222, 8.087, 10.604], [10.046, 5.712, 10.031], [5.537, 0.225, 14.239], [2.5, 8.381, 8.115], [2.096, 2.129, 6.45], [8.59, 2.023, 6.252], [3.035, 7.292, 10.772], [5.71, 4.23, 5.478], [5.738, 3.947, 8.742], [3.936, 2.73, 15.064], [6.595, 2.802, 11.774], [7.393, 2.259, 10.374], [4.74, 1.258, 15.355], [1.685, 7.072, 7.579], [0.053, 6.23, 5.841], [9.991, 10.393, 5.968], [1.025, 9.971, 6.193], [3.961, 3.155, 13.549], [6.66, 10.376, 8.43], [6.28, 5.552, 6.265], [3.852, 8.416, 7.234], [5.303, 1.534, 5.177], [3.381, 3.003, 6.025], [5.571, 2.79, 7.604], [1.128, 8.597, 5.365], [2.295, 7.724, 12.166], [5.718, 0.02, 5.625], [2.946, 6.941, 5.274], [3.09, 2.659, 18.951], [7.028, 5.111, 16.021], [6.422, 9.186, 22.129], [4.714, 3.589, 16.231], [0.855, 0.344, 16.809], [6.42, 3.939, 22.131], [8.698, 2.888, 19.99], [8.173, 3.613, 23.941], [8.172, 8.864, 23.942], [4.67, 5.053, 22.424], [1.573, 7.664, 18.792], [1.225, 0.026, 20.124], [8.007, 9.56, 18.49], [9.921, 9.187, 22.126], [1.179, 1.17, 23.889], [8.171, 10.302, 22.416], [7.223, 1.73, 19.899], [3.046, 0.984, 19.843], [6.555, 1.566, 16.714], [9.924, 1.212, 21.935], [4.673, 1.17, 23.888], [2.918, 3.94, 22.131], [4.46, 7.5, 19.851], [5.097, 0.506, 12.773], [4.673, 10.3, 22.417], [4.749, 10.496, 20.229], [1.169, 3.61, 23.949], [10.148, 4.48, 17.862], [5.898, 6.514, 15.12], [6.422, 6.463, 21.939], [2.921, 7.716, 23.521], [5.833, 2.326, 18.566], [2.921, 2.464, 23.516], [4.408, 3.992, 18.262], [9.922, 2.466, 23.517], [3.001, 5.344, 18.023], [1.072, 9.51, 18.436], [1.167, 8.864, 23.943], [1.171, 5.051, 22.424], [9.797, 4.51, 19.723], [8.951, 6.609, 12.854], [2.924, 1.217, 21.929], [8.014, 10.387, 20.269], [2.745, 6.323, 19.7], [4.667, 3.611, 23.945], [6.282, 6.274, 19.744], [4.25, 7.579, 15.27], [9.924, 3.936, 22.13], [8.164, 1.174, 23.886], [9.72, 8.882, 17.828], [1.178, 6.423, 23.893], [1.17, 10.303, 22.416], [8.116, 5.496, 20.21], [2.926, 6.466, 21.936], [2.92, 9.191, 22.134], [9.921, 6.462, 21.939], [8.173, 6.422, 23.894], [1.172, 5.104, 20.316], [4.798, 9.027, 18.585], [6.42, 1.213, 21.93], [4.673, 8.86, 23.942], [6.422, 7.714, 23.521], [6.234, 10.008, 17.472], [6.792, 8.049, 18.986], [9.922, 7.719, 23.518], [4.654, 4.975, 20.189], [0.462, 0.945, 14.16], [6.419, 2.465, 23.514], [8.173, 5.052, 22.421], [4.672, 6.42, 23.898], [3.059, 10.148, 18.269], [5.208, 9.177, 14.658], [8.875, 4.33, 12.083], [4.135, 7.871, 17.16], [6.147, 5.248, 17.967], [5.152, 4.968, 12.429], [2.392, 2.33, 15.607], [3.986, 1.858, 11.205], [8.114, 1.067, 17.983], [0.265, 6.408, 16.582], [6.894, 8.092, 11.881], [7.644, 3.128, 16.294], [10.047, 2.681, 16.252], [6.867, 4.303, 14.023], [8.058, 3.066, 13.181], [1.884, 0.454, 15.216], [7.648, 8.402, 14.985], [10.304, 0.225, 11.803], [8.414, 6.415, 16.199], [9.701, 4.28, 14.404]]}, "structure_after_r2SCAN": {"cell_angstrom": [10.5, 10.5, 29.0], "elements": "O Si O Si O O O O O O Si O Si O O O O Si O Si O O O Si O O Si O O O O Si Si Si O O Si O Si O O O O O O O Si Si Si O Si O Si Si O Si O O O O Si O Si Si O O O O O O Si O O Hf O O O O O O O Hf O O Hf O O Hf Hf Hf Hf O O O O O Hf O O O O O Hf O Hf Hf Hf O Hf O Hf Hf O O O Hf O Hf Hf O O O O Hf O O O O O O Hf O O Hf O O Hf O O Hf Hf O O O O O O Sr O Sr O Sr O O Sr O Te Te Sr Sr O O", "tags": "100011000101101101011011100110011111000111001110001001111000010000000100112112122211122211122211212112212121122112112112212212222112221121122211111111111111111111", "positions_angstrom": [[1.202, 3.76, 9.539], [8.499, 0.38, 6.274], [6.005, 5.307, 7.866], [9.253, 5.872, 6.809], [6.963, 0.414, 14.526], [4.705, 3.949, 9.945], [2.183, 1.842, 8.055], [8.112, 10.235, 7.717], [0.698, 2.908, 6.134], [6.302, 8.975, 9.295], [9.8, 2.844, 6.982], [9.127, 9.045, 13.086], [1.029, 2.176, 9.171], [5.594, 0.103, 7.248], [0.865, 4.834, 12.04], [8.763, 1.648, 10.876], [1.512, 9.627, 7.723], [6.291, 7.805, 10.424], [10.091, 1.973, 8.318], [8.938, 6.779, 9.654], [2.394, 5.954, 10.284], [7.318, 10.379, 5.262], [7.241, 3.503, 9.338], [1.01, 5.056, 10.456], [6.511, 1.017, 9.572], [7.854, 5.862, 5.977], [1.434, 7.113, 5.96], [2.215, 8.067, 14.798], [2.789, 8.49, 9.678], [1.994, 0.681, 5.694], [9.397, 4.352, 7.348], [1.992, 7.031, 13.54], [8.626, 7.946, 12.079], [10.01, 5.21, 12.98], [3.326, 6.102, 13.694], [4.757, 7.227, 10.817], [5.011, 2.874, 6.059], [5.503, 6.865, 5.759], [4.252, 7.87, 5.767], [7.32, 6.58, 9.974], [0.547, 6.394, 13.835], [1.426, 1.31, 10.439], [9.069, 6.907, 8.073], [4.816, 9.271, 5.051], [9.273, 8.133, 10.556], [10.129, 5.773, 10.013], [5.46, 0.08, 13.92], [2.5, 8.381, 8.115], [2.096, 2.129, 6.45], [8.59, 2.023, 6.252], [3.084, 7.333, 10.764], [5.71, 4.23, 5.478], [5.738, 3.947, 8.742], [3.952, 2.58, 14.81], [6.635, 2.698, 11.722], [7.396, 2.213, 10.308], [4.699, 1.081, 15.074], [1.685, 7.072, 7.579], [0.053, 6.23, 5.841], [9.991, 10.393, 5.968], [1.025, 9.971, 6.193], [3.976, 3.036, 13.305], [6.66, 10.376, 8.43], [6.28, 5.552, 6.265], [3.852, 8.416, 7.234], [5.303, 1.534, 5.177], [3.381, 3.003, 6.025], [5.571, 2.79, 7.604], [1.128, 8.597, 5.365], [2.276, 7.817, 12.102], [5.718, 0.02, 5.625], [2.946, 6.941, 5.274], [3.182, 2.497, 18.638], [7.135, 5.009, 15.748], [6.571, 8.99, 21.77], [4.798, 3.391, 15.95], [0.958, 0.19, 16.486], [6.568, 3.743, 21.771], [8.832, 2.709, 19.616], [8.321, 3.417, 23.582], [8.32, 8.669, 23.583], [4.818, 4.858, 22.065], [1.699, 7.494, 18.483], [1.377, -0.155, 19.776], [8.161, 9.39, 18.142], [10.069, 8.992, 21.766], [1.327, 0.975, 23.53], [8.319, 10.106, 22.056], [7.36, 1.549, 19.54], [3.19, 0.807, 19.488], [6.601, 1.415, 16.372], [10.072, 1.017, 21.575], [4.821, 0.975, 23.529], [3.067, 3.744, 21.772], [4.612, 7.331, 19.54], [4.937, 0.322, 12.474], [4.821, 10.105, 22.057], [4.903, 10.321, 19.877], [1.318, 3.415, 23.59], [10.223, 4.375, 17.553], [5.907, 6.344, 14.843], [6.57, 6.268, 21.58], [3.069, 7.521, 23.161], [5.914, 2.118, 18.25], [3.069, 2.268, 23.157], [4.522, 3.82, 17.97], [10.07, 2.271, 23.158], [3.137, 5.169, 17.694], [1.244, 9.34, 18.088], [1.315, 8.668, 23.584], [1.32, 4.856, 22.064], [9.93, 4.354, 19.412], [8.899, 6.463, 12.634], [3.072, 1.021, 21.569], [8.165, 10.214, 19.913], [2.885, 6.163, 19.355], [4.815, 3.415, 23.585], [6.417, 6.117, 19.41], [4.273, 7.419, 15.037], [10.073, 3.74, 21.77], [8.312, 0.978, 23.527], [9.878, 8.718, 17.518], [1.326, 6.228, 23.533], [1.318, 10.108, 22.056], [8.245, 5.32, 19.867], [3.074, 6.271, 21.577], [3.068, 8.996, 21.775], [10.069, 6.267, 21.58], [8.321, 6.227, 23.535], [1.326, 4.927, 19.964], [4.97, 8.862, 18.279], [6.568, 1.018, 21.571], [4.821, 8.665, 23.583], [6.57, 7.519, 23.162], [6.393, 9.778, 17.063], [6.94, 7.897, 18.678], [10.07, 7.523, 23.159], [4.801, 4.79, 19.861], [0.446, 0.901, 13.905], [6.568, 2.27, 23.155], [8.322, 4.857, 22.062], [4.82, 6.225, 23.539], [3.214, 9.987, 17.915], [5.16, 9.04, 14.387], [9.002, 4.166, 11.953], [4.249, 7.677, 16.92], [6.253, 5.076, 17.656], [5.172, 4.894, 12.308], [2.409, 2.206, 15.336], [3.904, 1.811, 10.999], [8.19, 0.892, 17.616], [0.245, 6.363, 16.324], [6.976, 8.175, 11.874], [7.691, 2.974, 16.005], [10.118, 2.548, 16.012], [6.95, 4.216, 13.798], [8.123, 2.941, 13.034], [1.903, 0.355, 14.867], [7.561, 8.364, 14.83], [10.309, 0.075, 11.61], [8.401, 6.415, 15.999], [9.726, 4.285, 14.321]]}, "run_times": ["melt and quench of 2 cells with the learned potential PET-MAD, 64 runs (162 atoms): 2,706 to 5,179 s each on 4 vCPUs (AMD EPYC, Intel Xeon).", "r²SCAN relaxation, 128 runs (162 atoms): 121 to 1,333 s each on 16 vCPUs (AMD EPYC, Intel Xeon).", "HSE06 single point, 4 runs (162 atoms): 609 to 1,243 s each on 16 vCPUs (AMD EPYC, Intel Xeon)."]}